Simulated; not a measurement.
{"formula": "BaSrAu", "space_group": "C2/m", "property": "one free layer's structure and bands, and the energy to peel it off the crystal", "method": {"name": "r²SCAN+rVV10", "program": "dft", "known_error": "In our tests its exfoliation energies lay within the wide scatter of measurements for three crystals and 35% under the one measurement for a fourth, and of gapless layers only graphene has been compared, whose work function it put 0.3 eV too low."}, "notes": ["The layer's values leave out spin–orbit coupling.", "The layer was relaxed with about 14 Å of vacuum between its images, keeping its symmetry, and wasn't tested for distortions or unstable vibrations. Its cell is converged to about 0.3% by its stress, with any steps made between relaxations in fixed cells.", "The space group and the ground state are the bulk crystal's, as are the sizes of the errors in the later notes, though their warnings about the method hold for the layer too."], "caution": "Some of these results are doubtful; see the notes after them.", "structure": {"free_layer": {"layer_group_in_its_standard_setting": "p2_1/m11", "cell": {"a": 4.648, "b": 8.022, "gamma": 90.0}, "columns": ["element", "x", "y", "height_Å"], "atoms": [["Ba", 0.25, 0.9188, -1.758], ["Ba", 0.75, 0.0812, 1.758], ["Sr", 0.75, 0.4144, -1.587], ["Sr", 0.25, 0.5856, 1.587], ["Au", 0.75, 0.747, -0.016], ["Au", 0.25, 0.253, 0.016]], "relaxed_in": "r²SCAN+rVV10"}, "bulk_crystal": {"cell": {"a": 16.788, "b": 4.597, "c": 7.983, "beta": 118.59}, "sites": [["Ba", "4i", 0.1284, 0, 0.2972], ["Sr", "4i", 0.3637, 0, 0.1994], ["Au", "4i", 0.2503, 0, 0.756]], "relaxed_in": "r²SCAN+rVV10", "starting_structure": "a calculated one from the Alexandria database"}}, "values": {"exfoliation_energy_meV_per_Å2": 31.1, "exfoliation_energy_meV_per_atom": 190, "layer_band_gap_eV": 0.0, "layer_states_at_fermi_level_per_eV_per_atom": 0.56, "layer_work_function_eV": 2.82, "layer_magnetic_order": "none", "layer_thickness_between_outermost_nuclei_Å": 3.52, "layer_strain_when_freed_percent": {"least": 0.5, "greatest": 1.1}, "layer_spacing_in_the_crystal_Å": 7.37, "shortest_contact_between_layers_Å": 4.64}, "ground_state": {"method": "r²SCAN+rVV10", "program": "dft", "energy_above_hull_meV_per_atom": 44, "magnetic_order": "none"}, "notes_on_the_results": {"notes": ["Those differ slightly, which adds to the error of any difference between the runs, and can by itself fail a check.", "The shortest contact between the crystal's layers is Ba–Ba, which may be partly a chemical bond, unlike those in the van der Waals crystals of our tests.", "The remaining notes are on the crystal's structure and ground state.", "Another structure of this formula, one built by analogy with a form of SrCaAu, in space group Pbca, lies 33 meV per atom below the crystal."]}, "run_times": {"this_property": ["r²SCAN+rVV10 single point, 9 runs (6 atoms, 756 k-points): 19 s to 1.8 min each on 16 vCPUs, summing to 6.4 min.", "r²SCAN+rVV10 single point, 2 runs (6 atoms, 84 k-points, cell with vacuum): 56 to 67 s each on 4 vCPUs (Intel Xeon).", "r²SCAN+rVV10 single point, 2 runs (6 atoms, 84 k-points, spin-polarised, cell with vacuum): 37 to 80 s each on 16 vCPUs.", "r²SCAN+rVV10 relaxation in a fixed cell, 4 runs (6 atoms, 84 k-points, cell with vacuum, 3 steps): 26 to 64 s each on 16 vCPUs, summing to 2.8 min.", "r²SCAN+rVV10 single point with band energies (6 atoms, 84 k-points, bands at 132 k-points, cell with vacuum): 19 s on 16 vCPUs (AMD EPYC).", "Together these used 3.2 vCPU-hours."]}}